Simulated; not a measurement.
{"formula": "AgSc5S8", "space_group": "F-43m", "property": "band gap under pressure", "method": {"name": "r²SCAN, from cells of slightly less and more volume with the shape and atoms relaxed, at 0 K", "program": "dft", "known_error": "In our tests of r²SCAN on nine mostly stiff crystals without moments, the gap's dE/d ln V was on average 1.0 eV from the measured one and its dE/dP 7 meV per GPa, though a soft crystal's error per GPa can be many times that."}, "notes": ["The remaining notes are on the crystal's structure and ground state.", "r²SCAN puts Cu's and Ag's filled d levels too high, so such a compound's gap is typically 0.6 to 1.1 eV too narrow, and can close."], "values": {"gap_slope_with_pressure_meV_per_GPa": -25.8, "gap_slope_with_log_volume_eV": 1.96, "least_direct_gap_slope_with_log_volume_eV": 1.96, "hydrostatic_bulk_modulus_GPa": 76.1}, "structure": {"cell": {"a": 10.731}, "sites": [["Ag", "4a", 0, 0, 0], ["Sc", "4c", 0.25, 0.25, 0.25], ["Sc", "16e", 0.6299, 0.6299, 0.6299], ["S", "16e", 0.3828, 0.3828, 0.3828], ["S", "16e", 0.8654, 0.8654, 0.8654]], "relaxed_in": "r²SCAN", "starting_structure": "a calculated one from the Alexandria database"}, "ground_state": {"method": "r²SCAN", "program": "dft", "energy_above_hull_meV_per_atom": 31, "band_gap_eV": 1.7, "magnetic_order": "none"}, "notes_on_the_results": {"notes": ["With 2% less and more volume (steps of 0.02 in ln V), and the shape and atoms relaxed, the pressure changes by +1.59 and −1.45 GPa, which is a bulk modulus of 76.1 GPa.", "The r²SCAN gap changes by −39 meV when squeezed and by +39 meV when stretched, so dE/d ln V is 1.96 eV and dE/dP is −25.8 meV per GPa.", "The gap stays direct, so the least direct gap has nearly the same slope."]}, "run_times": {"this_property": ["r²SCAN relaxation in a fixed cell, 2 runs (14 atoms, 5×5×5 k-mesh): 26 s (3 steps) and 40 s (5 steps) on 4 vCPUs (AMD EPYC).", "r²SCAN relaxation in a fixed cell (14 atoms, 5×5×5 k-mesh, 4 steps): 13 s on 16 vCPUs (AMD EPYC).", "r²SCAN single point with band energies, 3 runs (14 atoms, 3×3×3 k-mesh, bands at 8 k-points): 10 s each on 4 vCPUs (AMD EPYC), summing to 30 s.", "Together these used 9.9 vCPU-minutes."]}}